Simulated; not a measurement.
{"formula": "Ba3GdRu2O9", "space_group": "P6_3/mmc", "property": "Bader charges", "method": {"name": "r²SCAN, with Bader's analysis of the density", "program": "our DFT code", "known_error": "In our tests on over 100 crystals, our DFT code's and VASP's mean charges of an element differed by 0.01 e in the median, and by about 0.3 e at most, in perchlorates, where our DFT code's match a calculation with all the electrons."}, "notes": ["Sites are numbered by element in the order of the structure's list, and are given only where an element's atoms differ by 0.05 e or more.", "A Bader charge is not an oxidation state: in a salt it's usually smaller, and in an alloy it also counts how the atoms share the space.", "Our own script averages the atoms' charges, and gives any maximum of the density on a bond between two like atoms of a non-metal or metalloid to those atoms.", "The remaining notes are on the crystal's structure and ground state.", "r²SCAN can choose the wrong magnetic order, or give one to a crystal that really has none."], "caution": "The crystal's structure or ground state is in some doubt; see the notes after the results.", "structure": {"cell": {"a": 5.931, "c": 14.608}, "sites": [["Ba", "2b", 0, 0, 0.25], ["Ba", "4f", "1/3", "2/3", 0.1007], ["Gd", "2a", 0, 0, 0], ["Ru", "4f", "1/3", "2/3", 0.6626], ["O", "6h", 0.5111, 0.0222, 0.25], ["O", "12k", 0.1764, 0.3528, 0.5904]], "relaxed_in": "r²SCAN", "starting_structure": "a measured one from the Crystallography Open Database"}, "values": {"mean_charges_e": {"Ba": 1.61, "Gd": 2.1, "Ru": 1.94, "O": -1.2}, "charges_of_unlike_sites_e": {"O1": -1.17, "O2": -1.22}, "mean_basin_volumes_Å3": {"Ba": 23.1, "Gd": 13.7, "Ru": 9.9, "O": 13.3}}, "ground_state": {"method": "r²SCAN", "program": "our DFT code", "energy_above_hull_meV_per_atom": 0, "magnetic_order": "antiferromagnetic"}, "notes_on_the_results": {"notes": ["The remaining notes are on the crystal's structure and ground state.", "Without a U, the gap in r²SCAN of a compound with moments on an open d shell can be several times too narrow.", "The ground state leaves out spin–orbit coupling, which is strong on Ru, and can change or remove the moments, and with them the order and any gap."]}, "run_times": {"this_property": ["Our DFT code, r²SCAN single point with Bader charges (60 atoms, 72 k-points, spin-polarised): 9.8 min on 16 vCPUs (AMD EPYC)."]}}